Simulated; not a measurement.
{"formula": "SrIn2", "space_group": "P6_3/mmc", "property": "vacancy", "of": {"defect": "In vacancy", "charge": 0}, "method": {"name": "r²SCAN supercell, relaxed in a fixed cell", "program": "dft", "known_error": "In 25 pure metals the vacancy's energy was 0.3 eV from the measured one on average and up to 1.1 eV off; no alloy or metallic compound was checked, and of magnetic compounds only two oxides, whose O vacancies were 0.3 and 0.9 eV too high."}, "notes": ["It is in a supercell of 48 atoms that repeats every 10.1 Å.", "Its cell was run without spin, so no moment was looked for.", "In the compound the chemical potential of In is at most its element's, and wherever it is lower, the vacancy costs less by as much."], "caution": "The crystal's structure or ground state is in some doubt; see the notes after the results.", "structure": {"cell": {"a": 5.038, "c": 8.136}, "sites": [["Sr", "2b", 0, 0, 0.25], ["In", "4f", "1/3", "2/3", 0.0471]], "relaxed_in": "r²SCAN", "starting_structure": "a calculated one from the Materials Project"}, "values": {"formation_energy_with_its_atom_put_in_its_element_eV": 1.81, "the_same_with_no_atom_moved_eV": 2.05, "element_as": "tetragonal In (space group I4/mmm)", "change_of_net_moment_muB": null}, "ground_state": {"method": "r²SCAN", "program": "dft", "energy_above_hull_meV_per_atom": 0, "magnetic_order": "none"}, "notes_on_the_results": {"notes": ["Relaxing moves the nearest atoms: 4 In by between 0.06 Å inwards and 0.35 Å outwards; 3 Sr by 0.27 Å inwards.", "A learned potential (PET-OMat) gave DFT its first guess, and found no other low minimum by pushing the atoms around this vacancy. From the undistorted crystal, DFT reached the same energy.", "The remaining notes are on the crystal's structure and ground state.", "Learned potentials relaxed some other structures of this formula and put them higher, and DFT didn't calculate them, so one may still be lower."]}, "run_times": {"this_property": ["The learned potential PET-OMat, relaxations of a supercell with a vacancy (47 atoms, 1 defect position): 33 s on 16 vCPUs (AMD EPYC).", "r²SCAN relaxation in a fixed cell, 3 runs (18 k-points): from 31 s (48 atoms, 4 steps) to 40 s (47 atoms, 5 steps) on 16 vCPUs (AMD EPYC), summing to 1.8 min.", "r²SCAN single point, 2 runs (6 atoms): 6 s (144 k-points) and 16 s (1,152 k-points) on 4 vCPUs (AMD EPYC).", "r²SCAN single point, 2 runs (47 atoms): 20 s (18 k-points) and 83 s (144 k-points) on 16 vCPUs (AMD EPYC).", "Together these used 67 vCPU-minutes.", "Its runs, timed or not, include those on the perfect crystal, but not any shared ones behind its element's energy."]}}